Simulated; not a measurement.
{"formula": "Sb3AsTe6", "space_group": "P2_1/m", "property": "Mössbauer parameters", "of": {"nucleus": "121Sb"}, "method": {"name": "r²SCAN+rVV10", "program": "dft", "known_error": "In our tests its isomer shifts missed 16 measured ones by 0.5 mm/s on average, and its quadrupole couplings missed 83 measured ones of various elements, three of them Sb's, by 10% in the median."}, "notes": ["The parameters are for atoms at rest. Velocities are for the γ ray of 37.13 keV. The coupling is eQVzz, for the ground level's tabulated quadrupole moment Q of −543 mb (Stone, IAEA, INDC(NDS)-0833, 2021). A site's number counts its element's sites in the structure's order.", "The isomer shift is against InSb, from the density at the nucleus by a straight line that is fitted to the measured shifts of 16 sites. In our tests that line put InSb itself at +0.47 mm/s, and not at zero. How well it ranks similar crystals hasn't been tested.", "Spin–orbit coupling is left out, which can move the gradients at and beside Sb and Te. In our tests it moved some heavy elements' by next to nothing, and Bi's in Bi₂Se₃ by over half.", "Where the asymmetry is near 1, the signs and Vzz's axis say little.", "The remaining notes are on the crystal's structure and ground state.", "Without spin–orbit coupling, a narrow gap in r²SCAN+rVV10 of a compound of Sb, Te, Hg or Tl can be too wide as well as too narrow."], "caution": "The crystal's structure or ground state is in some doubt; see the notes after the results.", "values": {"sites": {"Sb1": {"isomer_shift_mm_per_s": -4.82, "quadrupole_coupling_mm_per_s": 5.96, "Vzz_1e21_V_per_m2": -13.6, "asymmetry": 0.0, "Vzz_axis": "at 38° to its shortest bond (to Te)"}, "Sb2": {"isomer_shift_mm_per_s": -6.09, "quadrupole_coupling_mm_per_s": 2.12, "Vzz_1e21_V_per_m2": -4.83, "asymmetry": 0.94, "Vzz_axis": "towards a neighbouring Te"}, "Sb3": {"isomer_shift_mm_per_s": -6.62, "quadrupole_coupling_mm_per_s": -1.47, "Vzz_1e21_V_per_m2": 3.36, "asymmetry": 0.87, "Vzz_axis": "at 44° to its shortest bond (to Te)"}}, "mean_isomer_shift_mm_per_s": -5.84}, "structure": {"cell": {"a": 13.157, "b": 4.196, "c": 13.163, "beta": 112.34}, "sites": [["Sb", "2e", 0.0626, 0.25, 0.3101], ["Sb", "2e", 0.4157, 0.25, 0.8566], ["Sb", "2e", 0.6474, 0.25, 0.5666], ["As", "2e", 0.8007, 0.25, 0.0378], ["Te", "2e", 0.0518, 0.25, 0.9119], ["Te", "2e", 0.249, 0.25, 0.2529], ["Te", "2e", 0.399, 0.25, 0.0683], ["Te", "2e", 0.4418, 0.25, 0.6136], ["Te", "2e", 0.768, 0.25, 0.2225], ["Te", "2e", 0.8678, 0.25, 0.5258]], "relaxed_in": "r²SCAN+rVV10", "starting_structure": "a calculated one from the Alexandria database"}, "ground_state": {"method": "r²SCAN+rVV10", "program": "dft", "energy_above_hull_meV_per_atom": 42, "magnetic_order": "none"}, "notes_on_the_results": {"notes": ["By Löwdin's projections, Sb1's valence shell holds 1.88 s and 2.83 p electrons, of which the p orbital along the axis of Vzz holds 1.03 electrons, and the two across it 0.90 each on average; Sb2's valence shell holds 1.92 s and 2.75 p electrons, of which the p orbital along the axis of Vzz holds 0.93 electrons, and the two across it 0.91 each on average; Sb3's valence shell holds 1.94 s and 2.70 p electrons, of which the p orbital along the axis of Vzz holds 0.87 electrons, and the two across it 0.91 each on average. These counts move charge from anions to cations, so they compare only between sites with like neighbours, and to about 0.03 electron. In our tests an imbalance of under 0.2 electron followed the gradient poorly. In a few test crystals an s electron was worth about −19 mm/s of shift, and a p electron +1.", "The remaining notes are on the crystal's structure and ground state.", "The ground state's band edges weren't searched for again with spin–orbit coupling, so its gap with that may be too wide."]}, "run_times": {"this_property": ["r²SCAN+rVV10 single point with electric field gradients (20 atoms, 56 k-points): 27 s on 16 vCPUs (AMD EPYC).", "r²SCAN+rVV10 single point (20 atoms, 56 k-points): 25 s on 16 vCPUs (AMD EPYC).", "Together these used 14 vCPU-minutes."]}}